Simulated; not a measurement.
{"material": "amorphous HfO₂", "defect": "Cu in place of Hf", "method": "These results are calculated by density functional theory, in the hybrid HSE06 unless a key names another functional. The film is modelled by 6 periodic cells, with no surface, which were chosen from 12 for a low energy and a wide gap. First the learned potential PET-MAD-S 1.6 quenched them from the melt at about 70 K/ps, with springs to keep hot anions from pairing. r²SCAN then aged each by keeping whichever of over 100 local disturbances lowered it, and r²SCAN+rVV10 relaxed it to zero stress. Plain r²SCAN then relaxed its atoms once more. Each site is a random Hf atom of a cell. The film only relaxes about the defect, and isn't melted or annealed with it, so an impurity that was there during growth may be bonded otherwise. Our plane-wave PAW DFT code relaxed each charge at fixed volume and spin, first in r²SCAN (500 eV) from distorted starts and from the neighbouring charges' structures, and then in HSE06 (450 eV) from the best of those, and at some sites also from the bond that two holes make in the cell with nothing added, at Γ. Spin–orbit coupling and zero-point motion are left out. Charged cells have Kumagai and Oba's correction, and vertical levels that of Gake et al., both in our own code, with the film's dielectric constants from perturbation theory in r²SCAN, at Γ in one to three of its cells. A carrier that is trapped away from the defect gets a point charge of its own, even in a neutral cell. Where such a neutral has one pair and no spin, the defect's point charge is shifted by the dipole of the ions' moves. With a distant carrier the correction is rough, and can be off by more than the error stated below.", "known_error": "In our tests, mostly on vacancies, H and main-group guests in oxides and nitrides, a site's thermodynamic level in HSE06 moved by 0.05 eV in VASP at the same structures (root mean square), by 0.2 in a cell four times as large, and by 0.2 with 60% more starts, which moved a mean of six sites by 0.1. Most hardly moved, and a few by 1 eV or more. Those starts moved HSE06's vertical levels by 0.4 eV, and formation energies in both HSE06 and r²SCAN by 0.2, apart from two sites in Si₃N₄. Where we compared them, HSE06's gaps of such cells lay from about 1.5 eV under measured ones (SiO₂ and AlN) to about 1 over (Nb₂O₅), so whether a level near an edge is in a real film's gap isn't settled.", "check_against_measurements": "In HSE06, eleven vertical levels in amorphous oxides were 0.9 eV from measured absorption, photoemission and detrapping energies (root mean square), which misses our bar of 0.6, though an absorption also has the attraction that these leave out. The error in a change was 1.2 eV, against 2.1 for predicting none. HSE06's thermodynamic levels in two silicate glasses failed against redox potentials in melts: under 80% of pairs were in order, and changes were worse than predicting none. A melt compensates each charge and these cells don't, and the errors follow the defect's charge, by about 1 eV for each unit.", "definitions": "A level is the Fermi level at which two relaxed charges are equal in energy, whatever barrier lies between them. A vertical level keeps the atoms of its first charge, and has no attraction between electron and hole. Each method's edges are its own highest filled and lowest empty levels of the same cell with nothing added. They can be tail states, and they and the film's own traps can lie on the miscoordinated atoms that a fast quench leaves. U is the level at which a charge gains an electron less that at which it loses one. It is given only at sites where every carrier is on or beside the defect, and the spin on the Cu changes in both steps with no bond between anions made or broken, so its mean needn't be the difference of the mean levels. A carrier counts as spread if under about half of it lies in a sphere of 15 atoms' volume. So small a cell can't hold a shallow, hydrogen-like state. A state with no unpaired electron is spin-restricted. Some vertical levels' final states were also tried with two unpaired electrons, of parallel or opposed spins, and the lowest that is on or beside the defect counts. Each method has its own state of each charge, which is the lowest that it found before any correction, except that one with a spread carrier has to be 0.7 eV lower to count, and one with a carrier trapped elsewhere 0.5 eV. Charges that weren't tried can be lower, as the film itself can trap further carriers. A bond is any contact within 0.45 Å of the covalent radii's sum that no third atom bridges at over 80°. But two cations, or two anions, that have two N or O neighbours in common count as bonded only if they share a filled orbital near the gap. Formation energies have the Fermi level at the method's own valence edge, and exchange atoms with fcc Cu and hcp Hf. They leave out what the glass itself gained, where undoing the defect shows a gain. If the Cu held all the change, its formal valence would be the charge plus 4. An atom's spin or share is that in its Voronoi cell. Where a state lists contacts between the film's cations, two that have an N or O neighbour in common appear only if they share a filled orbital near the gap. A real bond can be missing from that list.", "charges_tried": ["0", "−1", "−2", "−3"], "site": "4 of 6", "place_angstrom": [5.88, 6.75, 8.15], "bonds_of_the_Hf_that_was_there_in_r2scan": "O at 2.07, O at 2.08, O at 2.08, O at 2.11, O at 2.15, O at 2.18 Å", "the_host_cells_atoms_by_number_of_bonds_in_r2scan": {"Hf": {"5": 1, "6": 12, "7": 23}, "O": {"2": 1, "3": 48, "4": 23}}, "structure_before_relaxing_made_from_the_r2scan_host": {"lattice_angstrom": [[10.731, 0.354, -0.204], [0.352, 11.184, -0.263], [-0.196, -0.263, 11.079]], "positions_angstrom": {"Hf1": [8.15, 4.39, 10.36], "Hf2": [6.52, 8.17, 0.96], "Hf3": [5.05, 9.75, 4.28], "Hf4": [5.68, 4.62, 1.51], "Hf5": [9.13, 2.59, 6.93], "Hf6": [9.93, 0.0, 9.22], "Hf7": [9.82, 0.9, 3.98], "Hf8": [9.76, 9.43, 1.29], "Hf9": [4.0, 7.22, 2.78], "Hf10": [4.37, 0.43, 7.4], "Hf11": [1.1, 4.89, 3.71], "Hf12": [6.21, 9.71, 9.57], "Hf13": [2.88, 9.16, 7.96], "Hf14": [6.88, 1.65, 9.15], "Hf15": [8.8, 4.62, 2.67], "Hf16": [0.75, 5.02, 8.54], "Hf17": [2.84, 2.95, 1.49], "Hf18": [4.22, 3.53, 9.6], "Hf19": [8.93, 1.56, 1.19], "Hf20": [5.09, 0.73, 1.25], "Hf21": [7.72, 10.66, 6.11], "Hf22": [0.79, 6.07, 0.69], "Hf23": [3.02, 6.62, 5.92], "Hf24": [1.5, 8.84, 3.81], "Hf25": [3.48, 6.77, 10.52], "Hf26": [1.32, 0.41, 6.57], "Hf27": [8.81, 7.66, 9.38], "Hf28": [3.44, 3.35, 5.3], "Hf29": [8.58, 8.11, 4.08], "Hf30": [6.67, 1.88, 3.67], "Hf31": [6.2, 4.93, 4.94], "Hf32": [9.03, 5.56, 6.01], "Hf33": [1.25, 0.03, 1.23], "Hf34": [10.7, 8.42, 6.75], "Hf35": [1.67, 1.64, 9.66], "O36": [5.63, 9.95, 0.49], "O37": [5.1, 6.67, 1.01], "O38": [7.47, 6.11, 9.5], "O39": [10.81, 1.42, 2.28], "O40": [2.19, 3.48, 8.79], "O41": [7.95, 0.95, 5.09], "O42": [9.07, 11.05, 2.36], "O43": [10.54, 1.93, 5.62], "O44": [8.76, 2.49, 3.21], "O45": [7.03, 6.04, 6.59], "O46": [2.13, 6.72, 3.82], "O47": [0.91, 9.97, 7.49], "O48": [4.83, 2.74, 2.04], "O49": [7.5, 5.55, 1.09], "O50": [7.88, 6.13, 4.14], "O51": [3.53, 10.28, 5.97], "O52": [2.49, 0.38, 8.3], "O53": [5.38, 7.78, 9.98], "O54": [5.5, 0.1, 5.78], "O55": [1.67, 4.58, 1.75], "O56": [1.22, 2.21, 0.44], "O57": [6.34, -0.13, 8.14], "O58": [2.55, 7.16, 1.2], "O59": [5.06, 2.26, 8.2], "O60": [8.18, 8.28, 2.1], "O61": [4.12, 7.58, 7.42], "O62": [6.98, 1.55, 1.65], "O63": [10.22, 4.3, 7.11], "O64": [2.44, 3.2, 3.6], "O65": [2.91, 1.73, 6.24], "O66": [9.73, 9.28, 8.5], "O67": [1.78, 5.71, 10.11], "O68": [10.23, 11.03, 0.0], "O69": [3.05, 0.75, 1.72], "O70": [9.72, 6.76, 7.74], "O71": [7.91, 3.78, 5.74], "O72": [10.1, 5.19, 10.02], "O73": [3.5, 1.85, 10.62], "O74": [8.49, 0.78, 7.7], "O75": [9.36, 9.54, 5.64], "O76": [4.84, 5.41, 3.28], "O77": [4.58, 10.01, 8.48], "O78": [1.73, 8.3, 5.84], "O79": [1.09, 10.66, 4.57], "O80": [3.34, 9.27, 3.18], "O81": [6.86, 3.97, 3.11], "O82": [3.91, 4.5, 0.41], "O83": [5.89, 0.49, 10.49], "O84": [5.64, 8.46, 2.71], "O85": [1.08, 9.51, 1.84], "O86": [5.39, 2.95, 4.89], "O87": [10.1, 4.61, 4.29], "O88": [6.19, 3.38, 10.49], "O89": [7.15, 8.39, 8.21], "O90": [10.33, 7.99, -0.09], "O91": [2.65, 8.36, 9.71], "O92": [4.42, 7.64, 4.81], "O93": [6.98, 9.12, 4.89], "O94": [10.78, 1.75, 8.21], "O95": [1.06, -0.29, 10.27], "O96": [4.49, 5.06, 6.08], "O97": [8.91, 12.51, 9.95], "O98": [8.02, 9.16, -0.31], "O99": [4.52, 5.47, 9.13], "O100": [-0.42, 8.39, 3.39], "O101": [1.52, 6.6, 7.56], "O102": [5.43, 0.21, 3.24], "O103": [2.0, 4.79, 5.6], "O104": [8.94, 3.34, 11.97], "O105": [10.29, 6.02, 2.15], "O106": [8.04, 3.32, 8.59], "O107": [10.03, 7.14, 5.25], "Cu108": [5.88, 6.75, 8.15]}}, "gap_in_hse06_ev": 5.55, "gap_in_r2scan_ev": 4.42, "levels": [{"charges": "0/−1", "above_valence_edge_in_hse06_ev": 2.54, "below_conduction_edge_in_hse06_ev": 3.01, "above_valence_edge_in_r2scan_ev": 1.14, "notes_on_hse06": ["Here a carrier lies mainly on the film's atoms beyond the defect's first neighbours at charge 0, in a trap that the film has anyway or that the defect made."]}, {"charges": "−1/−2", "above_valence_edge_in_hse06_ev": 1.15, "below_conduction_edge_in_hse06_ev": 4.4, "above_valence_edge_in_r2scan_ev": 0.92}, {"charges": "−2/−3", "above_valence_edge_in_hse06_ev": 3.15, "below_conduction_edge_in_hse06_ev": 2.4, "above_valence_edge_in_r2scan_ev": 2.32}, {"charges": "0/−2", "above_valence_edge_in_hse06_ev": 1.85, "below_conduction_edge_in_hse06_ev": 3.7, "above_valence_edge_in_r2scan_ev": 1.03, "notes_on_hse06": ["Here a carrier lies mainly on the film's atoms beyond the defect's first neighbours at charge 0, in a trap that the film has anyway or that the defect made."]}], "vertical_levels": [{"from_charge": "−1", "to_charge": "−2", "above_valence_edge_in_hse06_ev": 2.41, "below_conduction_edge_in_hse06_ev": 3.14}, {"from_charge": "−2", "to_charge": "−1", "above_valence_edge_in_hse06_ev": 0.14, "below_conduction_edge_in_hse06_ev": 5.41}, {"from_charge": "−2", "to_charge": "−3", "above_valence_edge_in_hse06_ev": 4.88, "below_conduction_edge_in_hse06_ev": 0.67}, {"from_charge": "−3", "to_charge": "−2", "above_valence_edge_in_hse06_ev": 1.53, "below_conduction_edge_in_hse06_ev": 4.02}], "u_by_charge_in_hse06_ev": {"−2": 1.99}, "states_in_hse06": [{"charge": "0", "unpaired_electrons": 1, "carriers": "some trapped elsewhere in the film", "lowest_of_the_charges_tried_at_fermi_levels": "below 1.85 eV", "formation_energy_in_r2scan_ev": 10.62, "correction_included_in_hse06_ev": 0.2, "bonds_of_the_added_Cu": "O at 1.89, O at 1.94, O at 2.03, O at 2.22 Å", "new_bonds_between_anions": ["O42–O62 at 1.44 Å"], "atoms_with_most_spin": [{"atom": "Cu108", "spin": 0.74}], "trapped_pairs": [{"what": "two holes, in a new bond", "mainly_on": [{"atom": "O42", "from_the_added_atom_angstrom": 7.8, "bonds": "O at 1.44, Hf at 2.26, Hf at 2.34, Hf at 2.40 Å"}, {"atom": "O62", "from_the_added_atom_angstrom": 7.2, "bonds": "O at 1.44, Hf at 2.16, Hf at 2.44 Å"}]}], "other_minima": [{"uncorrected_energy_over_this_in_hse06_ev": 1.74, "unpaired_electrons": 1, "carriers": "on or beside the defect"}, {"uncorrected_energy_over_this_in_hse06_ev": 1.94, "unpaired_electrons": 3, "carriers": "on or beside the defect"}, {"uncorrected_energy_over_this_in_hse06_ev": 1.97, "unpaired_electrons": 1, "carriers": "on or beside the defect"}, {"uncorrected_energy_over_this_in_hse06_ev": 1.98, "unpaired_electrons": 3}, {"uncorrected_energy_over_this_in_hse06_ev": 2.14, "unpaired_electrons": 1}, {"uncorrected_energy_over_this_in_hse06_ev": 2.34, "unpaired_electrons": 1, "carriers": "on or beside the defect"}], "unpaired_electrons_tried_in_either_method": [1, 3], "starts": {"HSE06": 8, "r²SCAN": 28}, "largest_force_ev_per_angstrom": 0.04, "relaxed_positions_of_atoms_that_moved_over_0.15_angstrom": {"Hf1": [8.2, 4.54, 10.37], "Hf3": [4.89, 9.76, 4.31], "Hf4": [5.78, 4.53, 1.6], "Hf7": [9.82, 0.71, 3.93], "Hf8": [9.57, 9.41, 1.07], "Hf10": [4.38, 0.66, 7.35], "Hf13": [2.74, 9.64, 8.65], "Hf14": [6.86, 1.77, 9.39], "Hf16": [0.66, 5.03, 8.69], "Hf18": [4.16, 3.57, 9.76], "Hf19": [9.83, 1.7, 0.99], "Hf20": [4.94, 0.68, 1.28], "Hf21": [7.67, 10.51, 6.34], "Hf22": [0.89, 6.43, 0.82], "Hf23": [3.07, 6.82, 6.29], "Hf24": [1.29, 8.76, 3.71], "Hf25": [3.62, 6.94, 10.31], "Hf27": [8.63, 7.74, 9.16], "Hf28": [3.45, 3.57, 5.34], "Hf30": [6.33, 1.58, 3.98], "Hf31": [6.35, 4.9, 4.96], "Hf33": [1.61, -0.9, 1.17], "Hf35": [1.57, 1.69, 9.76], "O37": [5.23, 6.58, 0.96], "O38": [7.4, 6.13, 9.36], "O39": [11.04, 0.45, 2.25], "O40": [2.11, 3.56, 9.04], "O41": [7.95, 0.71, 4.85], "O42": [8.75, 11.49, 1.77], "O43": [10.47, 1.8, 5.58], "O44": [9.6, 2.47, 2.91], "O45": [7.17, 6.01, 6.5], "O46": [1.93, 6.78, 3.35], "O47": [1.07, 9.97, 7.44], "O48": [4.93, 2.57, 2.14], "O51": [3.58, 10.57, 5.76], "O52": [2.52, 0.57, 8.29], "O53": [5.41, 7.95, 10.01], "O54": [5.6, 0.29, 5.74], "O56": [0.95, 2.16, 0.54], "O57": [6.27, 0.23, 8.18], "O58": [2.87, 7.06, 1.05], "O59": [5.0, 2.4, 8.34], "O61": [3.32, 7.78, 8.08], "O62": [7.21, 1.12, 2.06], "O65": [2.86, 1.98, 6.28], "O66": [10.09, 9.12, 8.54], "O67": [1.66, 6.14, 10.05], "O68": [10.56, 10.78, -0.14], "O69": [2.93, 0.59, 1.55], "O73": [3.36, 1.86, 10.73], "O74": [8.63, 0.62, 7.59], "O75": [9.24, 9.41, 5.78], "O77": [4.62, 10.15, 8.34], "O78": [1.62, 8.13, 5.61], "O80": [2.98, 9.37, 2.83], "O81": [7.02, 3.73, 3.19], "O82": [3.96, 4.37, 0.62], "O83": [5.83, 0.55, 10.63], "O84": [5.45, 8.49, 2.69], "O85": [0.83, 8.51, 1.59], "O86": [5.36, 3.02, 5.05], "O89": [7.45, 9.04, 8.05], "O90": [9.95, 7.82, -0.18], "O91": [2.79, 8.86, 10.52], "O92": [4.13, 7.83, 4.81], "O96": [4.64, 5.26, 6.26], "O97": [8.96, 12.27, 9.98], "O100": [-0.78, 9.2, 3.44], "O101": [1.32, 6.39, 7.39], "O102": [5.09, 0.14, 3.3], "O103": [2.2, 5.12, 5.39], "O107": [10.02, 7.2, 5.07], "Cu108": [5.98, 5.78, 7.95]}}, {"charge": "−1", "unpaired_electrons": 0, "carriers": "on or beside the defect", "formation_energy_in_r2scan_ev": 11.76, "correction_included_in_hse06_ev": 0.3, "bonds_of_the_added_Cu": "O at 1.80, O at 1.84, O at 1.91, O at 1.91 Å", "other_minima": [{"uncorrected_energy_over_this_in_hse06_ev": -0.28, "unpaired_electrons": 2, "carriers": "some trapped elsewhere in the film"}, {"uncorrected_energy_over_this_in_hse06_ev": 0.26, "unpaired_electrons": 0, "carriers": "some trapped elsewhere in the film"}, {"uncorrected_energy_over_this_in_hse06_ev": 0.28, "unpaired_electrons": 2}], "unpaired_electrons_tried_in_either_method": [0, 2], "starts": {"HSE06": 4, "r²SCAN": 30}, "largest_force_ev_per_angstrom": 0.021, "relaxed_positions_of_atoms_that_moved_over_0.15_angstrom": {"Hf2": [6.44, 8.3, 0.95], "Hf4": [5.84, 4.18, 1.76], "Hf5": [9.27, 2.52, 7.03], "Hf6": [10.0, -0.12, 9.15], "Hf7": [9.8, 0.61, 3.88], "Hf8": [9.56, 9.48, 1.16], "Hf9": [4.05, 7.07, 2.73], "Hf10": [4.4, 0.69, 7.31], "Hf13": [2.79, 9.64, 8.63], "Hf14": [6.87, 1.76, 9.41], "Hf15": [8.92, 4.41, 2.65], "Hf16": [0.71, 5.01, 8.72], "Hf17": [2.57, 2.9, 1.6], "Hf18": [4.21, 3.57, 9.84], "Hf19": [9.75, 1.55, 1.02], "Hf20": [4.92, 0.75, 1.3], "Hf21": [7.7, 10.52, 6.33], "Hf22": [0.89, 6.46, 0.81], "Hf23": [3.14, 6.78, 6.28], "Hf24": [1.36, 8.72, 3.71], "Hf25": [3.67, 6.98, 10.36], "Hf26": [1.42, 0.37, 6.44], "Hf27": [8.67, 7.76, 9.19], "Hf28": [3.41, 3.2, 4.76], "Hf30": [6.38, 1.69, 3.97], "Hf31": [6.37, 4.94, 5.13], "Hf32": [9.22, 5.53, 6.01], "Hf33": [1.65, -0.91, 1.2], "Hf34": [10.84, 8.32, 6.7], "O37": [5.23, 6.7, 0.93], "O38": [7.39, 6.09, 9.34], "O39": [11.15, 0.48, 2.27], "O40": [2.16, 3.57, 9.14], "O41": [7.94, 0.73, 4.86], "O42": [8.94, 11.34, 1.79], "O43": [10.47, 1.74, 5.59], "O44": [9.52, 2.41, 2.94], "O45": [7.22, 6.13, 6.68], "O46": [1.98, 6.77, 3.38], "O47": [1.09, 9.96, 7.44], "O48": [4.21, 2.72, 2.89], "O49": [7.52, 5.26, 1.28], "O50": [7.88, 6.15, 4.3], "O51": [3.59, 10.48, 5.77], "O52": [2.54, 0.6, 8.24], "O53": [5.44, 8.0, 9.99], "O54": [5.59, 0.23, 5.72], "O56": [0.91, 2.14, 0.5], "O57": [6.31, 0.27, 8.14], "O58": [2.87, 7.06, 1.07], "O59": [4.97, 2.38, 8.41], "O61": [3.28, 7.77, 8.07], "O62": [6.35, 2.12, 1.88], "O63": [10.36, 4.23, 7.15], "O64": [1.79, 3.05, 3.54], "O65": [2.9, 1.85, 6.07], "O66": [10.14, 9.09, 8.56], "O67": [1.67, 6.19, 10.04], "O68": [10.66, 10.74, -0.15], "O69": [2.92, 0.6, 1.59], "O71": [8.01, 3.78, 5.97], "O73": [3.39, 1.84, 10.81], "O74": [8.7, 0.58, 7.58], "O75": [9.28, 9.35, 5.83], "O76": [5.07, 5.37, 3.41], "O77": [4.66, 10.18, 8.32], "O78": [1.69, 8.12, 5.64], "O79": [1.1, 10.52, 4.63], "O80": [3.01, 9.39, 2.81], "O81": [7.11, 3.75, 3.49], "O82": [4.07, 4.25, 0.76], "O83": [5.85, 0.55, 10.63], "O84": [5.46, 8.51, 2.71], "O85": [0.83, 8.5, 1.62], "O86": [5.41, 3.02, 5.24], "O89": [7.5, 9.08, 8.08], "O90": [9.94, 7.8, -0.18], "O91": [2.85, 8.87, 10.51], "O92": [4.17, 7.8, 4.79], "O95": [1.26, -0.33, 10.19], "O96": [4.9, 5.56, 6.6], "O97": [8.94, 12.15, 9.98], "O100": [-0.73, 9.13, 3.51], "O101": [1.38, 6.2, 7.25], "O102": [5.25, 0.14, 3.26], "O103": [2.64, 4.97, 5.18], "O104": [8.96, 3.24, 11.83], "O106": [8.17, 3.24, 8.8], "O107": [10.11, 7.16, 5.08], "Cu108": [6.04, 5.85, 8.02]}}, {"charge": "−2", "unpaired_electrons": 1, "carriers": "on or beside the defect", "lowest_of_the_charges_tried_at_fermi_levels": "above 1.85 eV and below 3.15 eV", "formation_energy_in_r2scan_ev": 12.68, "correction_included_in_hse06_ev": 0.74, "bonds_of_the_added_Cu": "O at 1.92, O at 1.99, O at 2.00, O at 2.04 Å", "atoms_with_most_spin": [{"atom": "Cu108", "spin": 0.71}], "other_minima": [{"uncorrected_energy_over_this_in_hse06_ev": 0.27, "unpaired_electrons": 1}], "unpaired_electrons_tried_in_either_method": [1], "starts": {"HSE06": 2, "r²SCAN": 18}, "largest_force_ev_per_angstrom": 0.045, "relaxed_positions_of_atoms_that_moved_over_0.15_angstrom": {"Hf1": [8.23, 4.51, 10.44], "Hf4": [5.84, 4.17, 1.77], "Hf5": [9.27, 2.53, 7.04], "Hf6": [10.0, -0.11, 9.15], "Hf7": [9.8, 0.62, 3.89], "Hf8": [9.56, 9.48, 1.17], "Hf9": [4.05, 7.06, 2.72], "Hf10": [4.41, 0.71, 7.3], "Hf13": [2.8, 9.65, 8.63], "Hf14": [6.86, 1.78, 9.41], "Hf15": [8.9, 4.45, 2.69], "Hf16": [0.71, 5.02, 8.74], "Hf17": [2.57, 2.88, 1.62], "Hf18": [4.2, 3.58, 9.86], "Hf19": [9.75, 1.57, 1.04], "Hf20": [4.92, 0.74, 1.29], "Hf21": [7.71, 10.5, 6.32], "Hf22": [0.89, 6.46, 0.82], "Hf23": [3.16, 6.75, 6.27], "Hf24": [1.37, 8.73, 3.71], "Hf25": [3.66, 6.98, 10.35], "Hf26": [1.43, 0.38, 6.42], "Hf27": [8.69, 7.76, 9.21], "Hf28": [3.44, 3.24, 4.78], "Hf30": [6.37, 1.7, 3.97], "Hf31": [6.39, 4.94, 5.15], "Hf32": [9.22, 5.52, 6.03], "Hf33": [1.64, -0.9, 1.2], "Hf34": [10.85, 8.31, 6.7], "O37": [5.23, 6.69, 0.91], "O39": [11.14, 0.5, 2.27], "O40": [2.15, 3.57, 9.16], "O41": [7.94, 0.71, 4.85], "O42": [8.94, 11.35, 1.8], "O43": [10.48, 1.75, 5.6], "O44": [9.5, 2.41, 2.96], "O45": [7.33, 6.08, 6.64], "O46": [1.97, 6.77, 3.35], "O47": [1.11, 9.97, 7.43], "O48": [4.23, 2.71, 2.92], "O49": [7.51, 5.27, 1.3], "O51": [3.59, 10.5, 5.75], "O52": [2.54, 0.62, 8.24], "O53": [5.44, 8.0, 9.96], "O54": [5.59, 0.2, 5.72], "O56": [0.91, 2.13, 0.51], "O57": [6.32, 0.29, 8.13], "O58": [2.87, 7.04, 1.06], "O59": [4.97, 2.39, 8.41], "O61": [3.28, 7.79, 8.06], "O62": [6.35, 2.1, 1.87], "O63": [10.36, 4.23, 7.18], "O64": [1.81, 3.05, 3.55], "O65": [2.91, 1.87, 6.07], "O66": [10.17, 9.1, 8.55], "O67": [1.65, 6.23, 10.04], "O68": [10.65, 10.76, -0.14], "O69": [2.92, 0.6, 1.61], "O71": [8.04, 3.73, 5.94], "O73": [3.39, 1.82, 10.82], "O74": [8.71, 0.57, 7.57], "O75": [9.28, 9.33, 5.83], "O76": [5.05, 5.37, 3.4], "O77": [4.66, 10.19, 8.3], "O78": [1.68, 8.11, 5.63], "O80": [3.01, 9.4, 2.79], "O81": [7.08, 3.72, 3.48], "O82": [4.06, 4.22, 0.79], "O84": [5.47, 8.5, 2.69], "O85": [0.84, 8.52, 1.62], "O86": [5.42, 3.0, 5.27], "O89": [7.51, 9.09, 8.07], "O90": [9.97, 7.83, -0.17], "O91": [2.85, 8.89, 10.51], "O92": [4.15, 7.82, 4.76], "O94": [10.76, 1.77, 8.36], "O95": [1.26, -0.33, 10.18], "O96": [4.87, 5.57, 6.46], "O97": [8.93, 12.17, 9.98], "O100": [-0.72, 9.11, 3.5], "O101": [1.4, 6.2, 7.26], "O102": [5.26, 0.12, 3.25], "O103": [2.56, 4.99, 5.17], "O106": [8.16, 3.25, 8.8], "O107": [10.11, 7.15, 5.1], "Cu108": [6.03, 5.9, 8.05]}}, {"charge": "−3", "unpaired_electrons": 0, "carriers": "on or beside the defect", "lowest_of_the_charges_tried_at_fermi_levels": "above 3.15 eV", "formation_energy_in_r2scan_ev": 15.01, "correction_included_in_hse06_ev": 1.31, "bonds_of_the_added_Cu": "O at 1.89, O at 1.93 Å", "unpaired_electrons_tried_in_either_method": [0, 2], "starts": {"HSE06": 1, "r²SCAN": 15}, "largest_force_ev_per_angstrom": 0.048, "relaxed_positions_of_atoms_that_moved_over_0.15_angstrom": {"Hf1": [8.12, 4.58, 10.53], "Hf2": [6.61, 8.08, 0.79], "Hf4": [5.77, 4.06, 1.83], "Hf5": [9.26, 2.56, 7.06], "Hf7": [9.81, 0.67, 3.87], "Hf8": [9.6, 9.56, 1.19], "Hf9": [4.12, 7.1, 2.69], "Hf10": [4.43, 0.79, 7.24], "Hf11": [0.95, 4.96, 3.64], "Hf12": [6.26, 9.83, 9.49], "Hf13": [2.82, 9.7, 8.52], "Hf14": [6.8, 1.84, 9.44], "Hf15": [8.82, 4.48, 2.74], "Hf16": [0.65, 5.06, 8.79], "Hf17": [2.57, 2.89, 1.68], "Hf18": [4.15, 3.62, 9.89], "Hf19": [9.72, 1.65, 1.02], "Hf20": [4.94, 0.58, 1.29], "Hf21": [7.72, 10.49, 6.32], "Hf22": [1.0, 6.56, 0.96], "Hf23": [3.12, 6.69, 6.26], "Hf25": [3.65, 7.05, 10.31], "Hf26": [1.48, 0.44, 6.36], "Hf27": [8.78, 7.8, 9.33], "Hf28": [3.49, 3.47, 4.89], "Hf30": [6.31, 1.61, 3.99], "Hf31": [6.32, 4.84, 5.18], "Hf33": [1.54, -0.77, 1.01], "Hf34": [10.83, 8.34, 6.7], "O37": [5.19, 6.7, 0.81], "O38": [7.53, 6.5, 10.3], "O39": [11.14, 0.58, 2.23], "O40": [2.09, 3.61, 9.16], "O41": [7.94, 0.69, 4.83], "O42": [8.95, 11.4, 1.8], "O43": [10.47, 1.77, 5.61], "O44": [9.5, 2.47, 2.95], "O45": [7.15, 5.98, 6.68], "O46": [1.81, 6.79, 3.17], "O47": [1.12, 10.03, 7.35], "O48": [4.22, 2.77, 3.02], "O49": [7.38, 5.23, 1.43], "O51": [3.6, 10.52, 5.76], "O52": [2.54, 0.69, 8.2], "O53": [5.45, 8.03, 9.86], "O55": [1.58, 4.65, 1.61], "O56": [0.9, 2.09, 0.52], "O57": [6.35, 0.41, 8.06], "O58": [2.92, 7.21, 1.06], "O59": [4.91, 2.42, 8.47], "O61": [3.3, 7.83, 8.0], "O62": [6.28, 2.01, 1.88], "O64": [1.84, 3.12, 3.6], "O65": [2.93, 1.97, 6.05], "O66": [10.24, 9.14, 8.56], "O67": [1.66, 6.17, 10.15], "O68": [10.63, 10.87, -0.18], "O69": [2.95, 0.56, 1.59], "O71": [8.02, 3.71, 5.96], "O73": [3.35, 1.85, 10.82], "O74": [8.75, 0.57, 7.52], "O75": [9.31, 9.38, 5.79], "O76": [4.99, 5.32, 3.38], "O77": [4.7, 10.28, 8.27], "O78": [1.66, 8.05, 5.57], "O80": [3.25, 9.26, 3.04], "O81": [7.03, 3.64, 3.54], "O82": [4.0, 4.22, 0.84], "O83": [5.8, 0.53, 10.6], "O85": [0.96, 8.74, 1.62], "O86": [5.44, 2.84, 5.35], "O88": [6.12, 3.43, 10.66], "O89": [7.58, 9.14, 8.08], "O90": [10.17, 7.97, -0.13], "O91": [2.86, 8.97, 10.43], "O92": [4.24, 7.68, 4.85], "O94": [10.7, 1.85, 8.42], "O95": [1.24, -0.3, 10.09], "O97": [8.89, 12.24, 9.96], "O98": [8.08, 9.41, -0.37], "O99": [4.37, 5.46, 9.2], "O100": [-0.69, 9.13, 3.49], "O101": [1.34, 6.31, 7.38], "O102": [5.24, 0.02, 3.25], "O103": [2.24, 5.11, 5.19], "O106": [8.06, 3.33, 8.81], "Cu108": [5.89, 5.84, 8.08]}}]}